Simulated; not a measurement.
{"formula": "V3W2", "space_group": "C2/m", "property": "Bader charges", "method": {"name": "r²SCAN, with Bader's analysis of the density", "program": "our DFT code", "known_error": "In our tests on over 100 crystals, our DFT code's and VASP's mean charges of an element differed by 0.01 e in the median, and by about 0.3 e at most, in perchlorates, where our DFT code's match a calculation with all the electrons."}, "notes": ["Sites are numbered by element in the order of the structure's list, and are given only where an element's atoms differ by 0.05 e or more.", "A Bader charge is not an oxidation state: in a salt it's usually smaller, and in an alloy it also counts how the atoms share the space.", "Our own script averages the atoms' charges, and gives any maximum of the density on a bond between two like atoms of a non-metal or metalloid to those atoms.", "Electrons between the atoms, as in an electride, count as an atom's unless the density has a maximum there.", "The values leave out spin–orbit coupling."], "values": {"mean_charges_e": {"V": 0.6, "W": -0.9}, "charges_of_unlike_sites_e": {"W1": -0.95, "W2": -0.85}, "mean_basin_volumes_Å3": {"V": 11.1, "W": 19.1}}, "structure": {"cell": {"a": 12.638, "b": 4.261, "c": 5.367, "beta": 98.75}, "sites": [["V", "4i", 0.0999, 0, 0.4474], ["V", "4i", 0.0999, 0, 0.9495], ["V", "4i", 0.2988, 0, 0.8493], ["W", "4i", 0.2984, 0, 0.3462], ["W", "4i", 0.4998, 0, 0.2483]], "relaxed_in": "r²SCAN", "starting_structure": "a calculated one from the Alexandria database"}, "ground_state": {"method": "r²SCAN", "program": "our DFT code", "energy_above_hull_meV_per_atom": 5, "magnetic_order": "none"}, "run_times": {"this_property": ["Our DFT code, r²SCAN single point with Bader charges (10 atoms, 672 k-points): 16 s on 16 vCPUs (AMD EPYC)."]}}